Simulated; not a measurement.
{"formula": "In3GaN4", "space_group": "Cm", "property": "electric field gradients and quadrupole couplings", "method": {"name": "r²SCAN", "program": "dft", "known_error": "In our tests on 74 crystals, 83 quadrupole couplings of various elements lay typically 10% from the measured ones, and within 25% four times in five, though small ones can be far off."}, "notes": ["The gradients are for atoms at rest. Vzz is the tensor's principal value of largest size. A coupling is the size of eQVzz/h, for the isotope's tabulated quadrupole moment Q (Stone, IAEA, INDC(NDS)-0833, 2021). A site's number counts its element's sites in the structure's order.", "Spin–orbit coupling is left out, which can move the gradients at and beside In. In our tests it moved some heavy elements' by next to nothing, and Bi's in Bi₂Se₃ by over half."], "caution": "Some of these results are doubtful; see the notes after them.", "structure": {"cell": {"a": 12.681, "b": 3.449, "c": 5.992, "beta": 117.93}, "sites": [["In", "2a", 0, 0, 0], ["In", "2a", 0.2441, 0, 0.9068], ["In", "2a", 0.4888, 0, 0.4893], ["Ga", "2a", 0.7457, 0, 0.4176], ["N", "2a", 0.1947, 0, 0.2137], ["N", "2a", 0.4337, 0, 0.0975], ["N", "2a", 0.6827, 0, 0.6624], ["N", "2a", 0.9213, 0, 0.5933]], "relaxed_in": "r²SCAN", "starting_structure": "an ordered model of a disordered alloy, made by putting other elements into a structure from the Materials Project or the Crystallography Open Database and relaxing it with the learned potential PET-OMat"}, "values": {"sites": {"In1": {"Vzz_1e21_V_per_m2": -3.06, "asymmetry": 0.85, "isotope": "115In", "quadrupole_coupling_size_MHz": 57.1, "highest_NQR_line_MHz": 8.94}, "In2": {"Vzz_1e21_V_per_m2": -3.8, "asymmetry": 0.49, "isotope": "115In", "quadrupole_coupling_size_MHz": 70.9, "highest_NQR_line_MHz": 11.6}, "In3": {"Vzz_1e21_V_per_m2": -4.21, "asymmetry": 0.88, "isotope": "115In", "quadrupole_coupling_size_MHz": 78.6, "highest_NQR_line_MHz": 12.2}, "Ga": {"Vzz_1e21_V_per_m2": -2.62, "asymmetry": 0.29, "Vzz_axis": "at 33° to its shortest bond (to N)", "isotope": "69Ga", "quadrupole_coupling_size_MHz": 10.8, "highest_NQR_line_MHz": 5.49}, "N1": {"Vzz_1e21_V_per_m2": -1.39, "asymmetry": 0.32, "isotope": "14N", "quadrupole_coupling_size_MHz": 0.685, "highest_NQR_line_MHz": 0.569}, "N2": {"Vzz_1e21_V_per_m2": 0.51, "asymmetry": 0.27, "isotope": "14N", "quadrupole_coupling_size_MHz": 0.254, "highest_NQR_line_MHz": 0.208}, "N3": {"Vzz_1e21_V_per_m2": 1.04, "asymmetry": 0.07, "isotope": "14N", "quadrupole_coupling_size_MHz": 0.513, "highest_NQR_line_MHz": 0.393}, "N4": {"Vzz_1e21_V_per_m2": 1.23, "asymmetry": 0.01, "isotope": "14N", "quadrupole_coupling_size_MHz": 0.61, "highest_NQR_line_MHz": 0.46}}}, "ground_state": {"method": "r²SCAN", "program": "dft", "energy_above_hull_meV_per_atom": 47, "magnetic_order": "none"}, "notes_on_the_results": {"notes": ["By Löwdin's projections, Ga's p orbital along the axis of Vzz holds 0.48 electrons, and the two across it 0.47 each on average. These counts move charge from anions to cations, so they compare only between sites with like neighbours, and to about 0.03 electron. In our tests an imbalance of under 0.2 electron followed the gradient poorly.", "Where the asymmetry is near 1, Vzz's sign and axis say little.", "The remaining notes are on the crystal's structure and ground state.", "Another structure of this formula, one from the Materials Project in space group P6_3mc, lies 26 meV per atom below the crystal.", "In r²SCAN, a gap as narrow as this crystal's is often half the real one, or less."]}, "run_times": {"this_property": ["r²SCAN single point with electric field gradients (8 atoms, 384 k-points): 18 s on 4 vCPUs (AMD EPYC).", "r²SCAN single point (8 atoms, 384 k-points): 21 s on 4 vCPUs (AMD EPYC).", "Together these used 2.6 vCPU-minutes."]}}